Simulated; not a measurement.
{"formula": "Ag2VF6", "space_group": "P4_2/mnm", "property": "surface energy and band edges", "of": {"face": "(1 1 0)", "termination": "half a plane of F, with F at 0.51 Å and Ag2VF3 at 1.81 Å beneath it as cut"}, "method": {"name": "r²SCAN+U (U = 1 eV on V) on a slab", "program": "dft"}, "notes": ["The cut leaves half of one plane on each side, and a face that ends in a whole plane can have very different values.", "The cut breaks 10.7 Ag–F (2.36 to 2.47 Å) bonds per nm², for the two new faces together.", "In the slab, the orbitals that have a U started from the crystal's own filling. The free atoms were slightly shaken. The outer ions' other fillings weren't searched, and one may lie lower.", "The slab is bare and stoichiometric. A learned potential (PET-OMat) chose its cut and starting positions, from which r²SCAN+U relaxed it.", "The remaining notes are on the crystal's structure and ground state.", "In our tests on five chlorides and bromides, the gap in r²SCAN with a U was up to 1.5 eV too narrow. We have tested no fluoride, whose gap may be several eV too narrow.", "r²SCAN+U can choose the wrong magnetic order, or give one to a crystal that really has none.", "A U can give moments to a compound with one d electron that really has none, as it does the metal SrVO₃, and VO₂, whose ions really pair."], "caution": "Some of these results are doubtful; see the notes after them.", "structure": {"cell": {"a": 5.137, "c": 10.299}, "sites": [["Ag", "4e", 0, 0, 0.3385], ["V", "2a", 0, 0, 0], ["F", "4f", 0.2487, 0.2487, 0], ["F", "8j", 0.3218, 0.3218, 0.3678]], "relaxed_in": "r²SCAN+U (U = 1 eV on V)", "starting_structure": "a calculated one from the Open Quantum Materials Database", "slab": {"atoms": 54, "thickness_A": 10.9, "surface_cell": {"a": 7.26, "b": 10.3, "gamma": 90.0}}}, "values": {"surface_energy_J_per_m2": null, "ionisation_energy_eV": null, "electron_affinity_eV": null}, "ground_state": {"method": "r²SCAN+U", "program": "dft", "energy_above_hull_meV_per_atom": 8, "magnetic_order": "antiferromagnetic", "kind_of_order_is_decided_in_this_method": false}, "notes_on_the_results": {"notes": ["The slab, or the cell that it's set against, may not have kept the crystal's state of spins and orbitals. More than 3.5 Å below the face, neighbouring atoms move 1.0 Å against each other as the slab relaxes, so it may no longer be a piece of this crystal. So its figures are unreliable, and none is given as a value.", "The remaining notes are on the crystal's structure and ground state.", "The crystal lies 8 meV per atom above another structure of this formula, one from our own calculations in space group P-1.", "The magnetic order is undecided, since the lowest states are too close to rank with confidence.", "The gap depends on the order: in r²SCAN+U and on the same k-points, another state, with a net moment of 1.0 μB per formula unit, has a gap that is 0.08 eV narrower."], "on_the_method": {"known_error": "None applies, since it gives no value."}}, "run_times": {"this_property": ["The learned potential PET-OMat, first guess at the structure, which DFT may not use (18 atoms): 11 s on 4 vCPUs (AMD EPYC).", "The learned potential PET-OMat, screening and relaxations of candidate slabs, 4 runs: from 58 s (at most 96 atoms, 1 face) to 9.3 min (at most 96 atoms, 12 faces) on 16 vCPUs (AMD EPYC), summing to 18 min.", "r²SCAN+U relaxation in a fixed cell, 8 runs (spin-polarised): from 34 s (18 atoms, 48 k-points, 6 steps) to 19 min (54 atoms, 6 k-points, cell with vacuum, 35 steps) on 16 vCPUs, summing to 35 min.", "r²SCAN+U single point, 4 runs (18 atoms, spin-polarised): from 17 s (42 k-points) to 28 s (48 k-points) on 4 vCPUs (AMD EPYC), summing to 89 s.", "r²SCAN+U single point, 6 runs (spin-polarised, cell with vacuum): from 14 s (18 atoms, 16 k-points) to 2.2 min (90 atoms, 8 k-points) on 16 vCPUs, summing to 5.5 min.", "r²SCAN+U single point with band energies, 2 runs (spin-polarised, cell with vacuum): 1.7 min (36 atoms, 16 k-points, bands at 38 k-points) and 4.3 min (90 atoms, 8 k-points, bands at 22 k-points) on 16 vCPUs (AMD EPYC).", "r²SCAN+U single point with band energies (18 atoms, 32 k-points, bands at 1 k-point, spin-polarised): 16 s on 4 vCPUs (AMD EPYC).", "HSE06 single point with band energies (18 atoms, 32 k-points, bands at 4 k-points, spin-polarised): 58 s on 16 vCPUs (AMD EPYC).", "HSE06 single point, unfinished (54 atoms, 6 k-points, spin-polarised, cell with vacuum): 10 h on 16 vCPUs (AMD EPYC).", "HSE06 single point (18 atoms, 9 k-points, spin-polarised, cell with vacuum): 5.1 min on 16 vCPUs (AMD EPYC).", "Together these used 179 vCPU-hours.", "These runs were for 3 cuts of its faces together."]}}